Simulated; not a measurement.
{"case": "H as an interstitial at the interface of NiSi(010) on Si(001)", "method": "The results below are calculated by density functional theory, and not measured. Each follows the name of its functional. The learned potential PET-MAD relaxed 293 starting structures. From its lowest, the roomiest holes, forms found in other regions and displacements of the best, r²SCAN in our DFT code (PAW, 500 eV, Gaussian smearing of 0.1 eV) relaxed 38 to 0.02 eV/Å on a shifted 3×3 k-mesh, and gave the listed sites' values on 6×6. The slab has a dipole correction. Its two ends are held, at the distance that PET-MAD's relaxation or else the clean cell gave, unless r²SCAN's stress across it was over 0.3 GPa and so reset that. HSE06, also in our DFT code, ran on the whole cell at r²SCAN's structures. Its value is its difference from r²SCAN on 4×4, added to r²SCAN's. Taking that on 3×3 instead moves the energies and shifts that are given by up to 0.02 eV. For 4 of HSE06's sites our DFT code warned that a state with a gap or unpaired electrons might lie lower, which wasn't pursued. Band edges are the bulk crystal's in the same functional, placed in the cell by the potential at its atoms. For the lower density, only each region's lowest site, and any undistorted rival of a distorted one, were relaxed again by r²SCAN in a wider cell, with spin where they had it and values on 3×3. The meshes leave a change of under about 0.03 eV between the densities unresolved. A site has spin only where a moment is given. Nothing has spin–orbit coupling.", "check_against_measurements": "This method failed its check against measurements: r²SCAN missed 14 segregation and partition energies at silicides and germanides by 0.46 eV (root mean square), against 0.28 eV for guessing zero, though nearly all of those rest on one study each and about half weren't at equilibrium. Its shifts at the lowest site missed 22 measured changes in the effective barrier, mostly at unknown densities of dopant, by 0.26 eV, against 0.29 eV for guessing no change, and had the right sign for only 11 of the 15 that were 0.1 eV or more. No measurement tested the segregation energy from the semiconductor's interior, which site is lowest, the barriers themselves, or any value in HSE06 or at the lower density.", "numerical_checks": "In 24 cases at contacts, r²SCAN single points in VASP came within 0.08 eV of our DFT code's for one segregation energy each and any shift, and a finer k-mesh moved those by up to 0.04 eV. A longer search found no lower site for that energy but for a form of Se in Si that only a dense sheet can take. A slab thinner by a fifth moved four dopants' energies at one contact by up to 0.07 eV from the semiconductor's interior and 0.13 eV from the metal's.", "limits": "This is one ordered interface at 0 K, with one dopant atom in each cell. It has no steps, dislocations, vacancies, clusters or second phases, which can dominate a real sample, and nothing tests whether so much of the dopant would dissolve.", "interface": "Calculated figures here are r²SCAN's, unless another method is named. NiSi (MnP type, space group Pnma, with a = 5.11, b = 3.35 and c = 5.57 Å before straining) is laid with its (010) face on Si(001), and its [0 0 1] direction along the semiconductor's [1 0 0]. The semiconductor has r²SCAN's own lattice, and the contact is strained to fit it, by −2.2% along that direction and +6.6% across it. This orientation was picked because it fits a small cell, and needn't be the one in which a real film grows. The Si ends in a plane of 4 Si. The next plane has 2 Si, and the one over it 4 Ni and 4 Si. At the interface, 2 Si lie off the contact's own sites, and are counted with it. The bonds from the semiconductor to the contact, up to 1.2 times the sum of the covalent radii, are 6 Si–Ni of 2.38 to 2.42 Å and 4 Si–Si of 2.37 to 2.39 Å. The slab has 29 Å of the semiconductor under 16 Å of the contact. The contact's far face is held on the strained crystal's sites, and is bare. Hydrogen closes every bond of the semiconductor's far face. The learned potential PET-MAD searched over where each crystal ends and how the two lie, with single atoms of Ni and Si added or removed, and r²SCAN relaxed 10 of its lowest structures. The lowest of those was taken. Short anneals with that potential then found no lower arrangement of the same atoms. The search may have missed a lower structure, and kept only abrupt ones, so any mixing or further reaction of the two crystals is left out. The structure wasn't compared with a measured one.", "definitions": "The segregation energy is that of the cell with H on the lowest site found at the interface, less that with it on the lowest found in one side's interior, both as an interstitial. It is negative where the dopant prefers the interface, which reaches from about 3.8 Å under the boundary to 4.1 Å over it. The boundary is the height at which Si, below, meets NiSi. The energies in sites count from that lowest site at the interface. Every cell is neutral and has one dopant, so in an interior too the dopants form a sheet. Its carriers can pass to the other side, 1 to 2 nm away, so that reference isn't a bulk crystal's at a set Fermi level. The shift is the doped cell's barrier for electrons less the clean cell's, from the electrostatic potential at the deep atoms of each side, so that it includes any band bending in the first 1 to 2 nm. The barrier for holes changes by as much the other way. A barrier lies between the Fermi level and a band edge of bulk Si, and is negative where the Fermi level is in that band. H was also tried in place of Ni or Si, with DFT only where the potential put that near the lowest. Sites that replace different atoms are compared at the chemical potentials that the crystals Si and NiSi set.", "warnings": ["Some of these results are doubtful; see the notes after them."], "dopant_density_in_1e14_per_cm2": 1.69, "segregation_energy_eV": {"from the interior of Si": {"r2SCAN": -1.26, "HSE06": -1.29}, "from the interior of NiSi": {"r2SCAN": -0.61, "HSE06": -0.54}}, "electron_barrier_shift_eV": {"r2SCAN": -0.12, "HSE06": -0.15}, "lowest_site_at_the_interface": {"relaxed_in": "r2SCAN", "place": "the interface", "sort": "as an interstitial", "height_over_the_boundary_A": 0.1, "neighbours": "1 Si at 1.55 Å and 1 Ni at 1.72 Å"}, "partition_energy_eV": {"inside NiSi less inside Si": {"r2SCAN": -0.65, "HSE06": -0.75}}, "barriers_eV": {"r2SCAN": {"clean": {"for electrons": 0.51, "for holes": 0.27}, "doped": {"for electrons": 0.39, "for holes": 0.39}}, "HSE06": {"clean": {"for electrons": 0.69, "for holes": 0.46}, "doped": {"for electrons": 0.54, "for holes": 0.61}}}, "at_a_lower_density_in_r2SCAN": {"dopant_density_in_1e14_per_cm2": 0.84, "segregation_energy_eV": {"from the interior of Si": -1.27, "from the interior of NiSi": -0.65}, "electron_barrier_shift_eV": -0.06, "neighbours_at_the_interface": "1 Si at 1.56 Å and 1 Ni at 1.71 Å"}, "over_all_sorts_of_site_in_r2SCAN": {"lowest_sort": {"at the interface": "in place of Si", "inside Si": "as an interstitial", "inside NiSi": "as an interstitial"}, "segregation_energy_eV": {"from the interior of Si": -1.64, "from the interior of NiSi": -0.99}, "electron_barrier_shift_eV": 0.1}, "sites": [{"relaxed_in": "r2SCAN", "place": "the interior of Si", "sort": "as an interstitial", "height_over_the_boundary_A": -16.0, "neighbours": "2 Si at 1.61 Å", "counts_as_the_interface": false, "energy_eV": {"r2SCAN": 1.26, "HSE06": 1.29}, "raises_the_upper_ends_levels_against_the_lowers_by_eV": {"r2SCAN": 0.56}}, {"relaxed_in": "r2SCAN", "place": "the interface", "sort": "as an interstitial", "height_over_the_boundary_A": -1.2, "neighbours": "1 Si at 1.51 Å", "counts_as_the_interface": true, "energy_eV": {"r2SCAN": 0.07, "HSE06": -0.06}, "electron_barrier_shift_eV": {"r2SCAN": -0.02, "HSE06": -0.03}}, {"relaxed_in": "r2SCAN", "place": "the interface", "sort": "as an interstitial", "height_over_the_boundary_A": 0.1, "neighbours": "1 Si at 1.55 Å and 1 Ni at 1.72 Å", "counts_as_the_interface": true, "energy_eV": {"r2SCAN": 0.0, "HSE06": 0.0}, "electron_barrier_shift_eV": {"r2SCAN": -0.12, "HSE06": -0.15}}, {"relaxed_in": "r2SCAN", "place": "the first atomic layer of NiSi", "sort": "in place of Si", "height_over_the_boundary_A": 0.3, "neighbours": "1 Si at 1.49 Å", "replaces_atom": 103, "moved_off_that_site_A": 1.1, "counts_as_the_interface": true, "energy_eV": {"r2SCAN": -0.38, "HSE06": -0.4}, "electron_barrier_shift_eV": {"r2SCAN": 0.1, "HSE06": 0.11}}, {"relaxed_in": "r2SCAN", "place": "the interface", "sort": "as an interstitial", "height_over_the_boundary_A": 0.5, "neighbours": "1 Ni at 1.56 Å and 1 Si at 1.67 Å", "counts_as_the_interface": true, "energy_eV": {"r2SCAN": 0.25}, "electron_barrier_shift_eV": {"r2SCAN": -0.02}}, {"relaxed_in": "r2SCAN", "place": "the interface", "sort": "as an interstitial", "height_over_the_boundary_A": 0.8, "neighbours": "2 Ni at 1.60 to 1.65 Å", "counts_as_the_interface": true, "energy_eV": {"r2SCAN": 0.12}, "electron_barrier_shift_eV": {"r2SCAN": -0.08}}, {"relaxed_in": "r2SCAN", "place": "the interior of NiSi", "sort": "as an interstitial", "height_over_the_boundary_A": 8.1, "neighbours": "3 Ni at 1.66 to 1.70 Å", "counts_as_the_interface": false, "energy_eV": {"r2SCAN": 0.61, "HSE06": 0.54}}], "change_in_an_electrons_potential_energy": {"about": "In r²SCAN, with the dopant on that lowest site: the median over the other atoms in slices of 4 Å, against the deep atoms of Si.", "height_over_the_boundary_A": [-29, -26, -22, -18, -14, -10, -6, -2, 2, 6, 10, 14, 16], "eV": [0.0, 0.0, 0.0, 0.0, 0.0, 0.0, -0.02, 0.0, 0.14, 0.12, 0.12, 0.12, 0.12]}, "structures": {"about": "Cartesian positions in Å, both relaxed in r²SCAN. The doped one has the lowest site at the interface, and began from PET-MAD's relaxed structure. Atoms count from 1.", "cell": [[7.6993, 0.0, 0.0], [0.0, 7.6993, 0.0], [0.0, 0.0, 59.3897]], "boundary_z": 36.74, "held_atoms": [1, 2, 9, 10, 17, 18, 25, 26, 33, 34, 35, 36, 37, 38, 39, 40, 147, 148, 149, 150, 151, 152, 153, 154, 171, 172, 173, 174, 175, 176, 177, 178], "clean": ["Si 3.556 3.858 7.799", "Si 3.904 5.784 9.083", "Si 5.825 1.932 10.444", "Si 5.786 3.856 11.804", "Si 0.011 0.006 13.166", "Si 0.012 1.930 14.528", "Si 1.937 5.778 15.891", "Si 1.935 0.003 17.253", "Si 3.557 0.009 7.796", "Si 3.905 1.933 9.083", "Si 5.825 5.782 10.444", "Si 5.786 0.007 11.805", "Si 0.011 3.855 13.166", "Si 0.012 5.779 14.528", "Si 1.937 1.929 15.890", "Si 1.935 3.853 17.253", "Si 7.407 3.858 7.796", "Si 0.055 5.782 9.083", "Si 1.975 1.932 10.444", "Si 1.937 3.856 11.805", "Si 3.861 0.006 13.166", "Si 3.862 1.930 14.528", "Si 5.786 5.778 15.890", "Si 5.784 0.003 17.253", "Si 7.406 0.008 7.799", "Si 0.055 1.934 9.083", "Si 1.975 5.782 10.444", "Si 1.936 0.007 11.805", "Si 3.861 3.855 13.166", "Si 3.862 5.780 14.528", "Si 5.786 1.929 15.891", "Si 5.784 3.853 17.253", "H 2.082 3.857 7.602", "H 4.118 3.859 6.424", "H 2.084 0.009 7.591", "H 4.127 0.008 6.425", "H 0.279 3.859 6.425", "H 5.935 3.858 7.588", "H 5.932 0.008 7.600", "H 0.270 0.008 6.425", "Si 3.859 3.852 18.615", "Si 3.857 5.776 19.977", "Si 5.782 1.925 21.340", "Si 5.781 3.850 22.701", "Si 0.006 -0.002 24.063", "Si 0.001 1.922 25.426", "Si 1.928 5.769 26.794", "Si 1.928 0.003 28.147", "Si 3.855 3.844 29.509", "Si 3.859 0.002 18.615", "Si 3.858 1.926 19.977", "Si 5.782 5.775 21.338", "Si 5.780 -0.001 22.702", "Si 0.005 3.848 24.064", "Si 0.007 5.772 25.425", "Si 1.929 1.922 26.781", "Si 1.926 3.838 28.152", "Si 3.848 -0.007 29.513", "Si 0.009 3.852 18.615", "Si 0.008 5.776 19.977", "Si 1.932 1.925 21.338", "Si 1.931 3.848 22.702", "Si 3.855 -0.002 24.064", "Si 3.857 1.923 25.425", "Si 5.779 5.772 26.781", "Si 5.776 7.688 28.152", "Si -0.002 3.842 29.513", "Si 0.010 0.002 18.615", "Si 0.008 1.926 19.977", "Si 1.932 5.774 21.340", "Si 1.931 0.001 22.701", "Si 3.856 3.848 24.063", "Si 3.851 5.772 25.426", "Si 5.778 1.919 26.794", "Si 5.778 3.852 28.147", "Si 0.005 -0.005 29.509", "Si 3.829 5.765 30.875", "Si 5.771 1.904 32.279", "Si 5.777 3.892 33.576", "Si 0.016 0.007 34.948", "Si 7.343 1.905 36.366", "Si 3.870 1.921 30.871", "Si 5.776 5.771 32.189", "Si 5.762 7.633 33.616", "Si 7.671 3.826 34.983", "Si 0.278 5.784 36.328", "Ni 5.711 1.511 38.063", "Ni 5.641 5.404 40.013", "Ni 7.067 2.993 39.952", "Ni 7.149 6.713 38.418", "Si 4.907 7.123 38.496", "Si 7.265 0.743 39.878", "Si 0.269 5.192 39.936", "Si 5.413 3.681 38.493", "Ni 5.702 1.501 41.604", "Ni 5.645 5.414 43.167", "Ni 7.077 2.988 43.218", "Ni 7.123 6.811 41.546", "Si 4.842 7.041 41.595", "Si 7.313 0.703 43.198", "Si 0.212 5.178 43.202", "Si 5.453 3.766 41.587", "Si 5.757 5.413 37.058", "Si 7.679 1.916 30.875", "Si 1.922 5.754 32.279", "Si 1.927 0.042 33.577", "Si 3.866 3.857 34.947", "Si 3.494 5.755 36.365", "Si 0.021 5.770 30.871", "Si 1.927 1.921 32.189", "Si 1.912 3.784 33.616", "Si 3.821 7.676 34.983", "Si 4.127 1.934 36.328", "Ni 1.861 5.361 38.063", "Ni 1.791 1.555 40.013", "Ni 3.217 6.843 39.952", "Ni 3.299 2.863 38.418", "Si 1.058 3.274 38.496", "Si 3.416 4.592 39.878", "Si 4.119 1.342 39.936", "Si 1.563 7.531 38.493", "Ni 1.852 5.351 41.604", "Ni 1.795 1.564 43.167", "Ni 3.227 6.838 43.218", "Ni 3.274 2.961 41.546", "Si 0.992 3.191 41.595", "Si 3.464 4.552 43.198", "Si 4.061 1.329 43.202", "Si 1.604 7.615 41.587", "Si 1.907 1.563 37.058", "Ni 1.836 5.368 44.813", "Ni 1.794 1.559 46.457", "Ni 3.224 6.838 46.417", "Ni 3.272 2.939 44.824", "Si 1.011 3.174 44.820", "Si 3.465 4.565 46.432", "Si 4.068 1.321 46.430", "Si 1.603 7.654 44.816", "Ni 1.843 5.353 48.039", "Ni 1.795 1.554 49.633", "Ni 3.222 6.834 49.646", "Ni 3.274 2.944 48.051", "Si 0.991 3.185 48.040", "Si 3.461 4.565 49.681", "Si 4.069 1.315 49.676", "Si 1.602 7.620 48.042", "Ni 1.846 5.352 51.273", "Ni 1.801 1.547 52.890", "Ni 3.231 6.826 52.890", "Ni 3.276 2.932 51.273", "Si 1.002 3.167 51.273", "Si 3.466 4.553 52.890", "Si 4.075 1.312 52.890", "Si 1.611 7.626 51.273", "Ni 5.685 1.518 44.813", "Ni 5.644 5.409 46.457", "Ni 7.074 2.988 46.417", "Ni 7.122 6.789 44.824", "Si 4.860 7.024 44.820", "Si 7.315 0.715 46.432", "Si 0.219 5.170 46.430", "Si 5.453 3.804 44.816", "Ni 5.693 1.503 48.039", "Ni 5.645 5.404 49.633", "Ni 7.072 2.984 49.646", "Ni 7.124 6.794 48.051", "Si 4.840 7.035 48.040", "Si 7.311 0.716 49.681", "Si 0.220 5.164 49.676", "Si 5.452 3.770 48.042", "Ni 5.695 1.502 51.273", "Ni 5.651 5.397 52.890", "Ni 7.080 2.977 52.890", "Ni 7.125 6.782 51.273", "Si 4.851 7.017 51.273", "Si 7.315 0.703 52.890", "Si 0.225 5.162 52.890", "Si 5.460 3.776 51.273"], "doped": ["Si 3.556 3.858 7.647", "Si 3.904 5.784 8.931", "Si 5.826 1.931 10.292", "Si 5.794 3.856 11.653", "Si 0.021 0.005 13.014", "Si 0.027 1.929 14.376", "Si 1.952 5.777 15.739", "Si 1.956 0.002 17.101", "Si 3.557 0.009 7.645", "Si 3.905 1.933 8.931", "Si 5.826 5.781 10.292", "Si 5.794 0.006 11.653", "Si 0.021 3.854 13.014", "Si 0.027 5.779 14.376", "Si 1.952 1.927 15.738", "Si 1.956 3.851 17.101", "Si 7.407 3.858 7.644", "Si 0.055 5.782 8.932", "Si 1.977 1.932 10.291", "Si 1.945 3.856 11.653", "Si 3.870 0.005 13.014", "Si 3.876 1.929 14.377", "Si 5.803 5.777 15.739", "Si 5.806 0.002 17.101", "Si 7.406 0.008 7.647", "Si 0.055 1.934 8.931", "Si 1.977 5.781 10.292", "Si 1.944 0.006 11.652", "Si 3.870 3.854 13.015", "Si 3.876 5.779 14.377", "Si 5.803 1.927 15.738", "Si 5.806 3.852 17.101", "H 2.082 3.857 7.450", "H 4.118 3.859 6.273", "H 2.084 0.009 7.439", "H 4.127 0.008 6.273", "H 0.279 3.859 6.274", "H 5.935 3.858 7.436", "H 5.932 0.008 7.448", "H 0.270 0.008 6.273", "Si 3.882 3.850 18.463", "Si 3.886 5.774 19.824", "Si 5.811 1.923 21.191", "Si 5.814 3.849 22.552", "Si 0.043 -0.006 23.910", "Si 0.046 1.920 25.266", "Si 1.968 5.768 26.651", "Si 1.969 0.003 28.004", "Si 3.908 3.829 29.347", "Si 3.882 0.001 18.463", "Si 3.886 1.925 19.826", "Si 5.810 5.773 21.187", "Si 5.814 -0.004 22.552", "Si 0.043 3.848 23.910", "Si 0.049 5.770 25.276", "Si 1.966 1.919 26.633", "Si 1.967 3.833 28.007", "Si 3.905 0.005 29.350", "Si 0.032 3.850 18.464", "Si 0.036 5.774 19.826", "Si 1.963 1.923 21.188", "Si 1.967 3.848 22.550", "Si 3.890 -0.005 23.917", "Si 3.896 1.921 25.278", "Si 5.824 5.769 26.636", "Si 5.831 7.694 27.997", "Si 0.045 3.839 29.380", "Si 0.032 0.001 18.464", "Si 0.035 1.925 19.827", "Si 1.963 5.773 21.187", "Si 1.967 -0.003 22.549", "Si 3.891 3.847 23.916", "Si 3.891 5.770 25.282", "Si 5.828 1.919 26.634", "Si 5.833 3.843 27.995", "Si 0.048 -0.005 29.375", "Si 3.901 5.765 30.678", "Si 5.818 1.904 32.155", "Si 5.798 3.893 33.461", "Si 0.087 -0.111 34.726", "Si 7.730 1.926 35.852", "Si 3.922 1.918 30.732", "Si 5.801 5.764 32.050", "Si 5.784 7.623 33.484", "Si 7.774 3.965 34.750", "Si 0.307 5.792 36.280", "Ni 5.555 1.500 38.194", "Ni 5.631 5.408 40.029", "Ni 7.060 2.991 39.916", "Ni 7.122 6.684 38.392", "Si 4.867 7.075 38.460", "Si 7.223 0.734 39.852", "Si 0.260 5.209 39.932", "Si 5.420 3.721 38.489", "Ni 5.685 1.500 41.592", "Ni 5.633 5.416 43.159", "Ni 7.061 2.989 43.222", "Ni 7.104 6.818 41.546", "Si 4.809 7.037 41.589", "Si 7.295 0.706 43.195", "Si 0.207 5.180 43.204", "Si 5.445 3.760 41.588", "Si 5.776 5.396 36.983", "Si 7.729 1.914 30.750", "Si 2.020 5.763 32.082", "Si 2.030 0.007 33.424", "Si 3.904 3.856 34.883", "Si 3.519 5.755 36.300", "Si 0.065 5.769 30.741", "Si 1.984 1.916 32.063", "Si 2.024 3.825 33.436", "Si 3.876 7.667 34.912", "Si 4.042 1.924 36.296", "Ni 1.874 5.400 38.008", "Ni 1.763 1.564 40.053", "Ni 3.185 6.839 39.928", "Ni 3.301 2.879 38.419", "Si 1.083 3.333 38.521", "Si 3.408 4.595 39.879", "Si 4.059 1.326 39.974", "Si 1.506 7.546 38.503", "Ni 1.840 5.351 41.596", "Ni 1.781 1.562 43.152", "Ni 3.208 6.838 43.232", "Ni 3.260 2.970 41.562", "Si 0.962 3.200 41.588", "Si 3.449 4.564 43.204", "Si 4.055 1.324 43.198", "Si 1.586 7.602 41.594", "Si 1.901 1.588 37.108", "Ni 1.822 5.369 44.835", "Ni 1.786 1.562 46.455", "Ni 3.217 6.840 46.420", "Ni 3.262 2.939 44.810", "Si 1.000 3.174 44.816", "Si 3.458 4.560 46.429", "Si 4.057 1.323 46.432", "Si 1.588 7.658 44.815", "Ni 1.837 5.353 48.034", "Ni 1.792 1.555 49.635", "Ni 3.219 6.835 49.644", "Ni 3.268 2.945 48.053", "Si 0.983 3.184 48.039", "Si 3.457 4.566 49.681", "Si 4.068 1.316 49.676", "Si 1.596 7.623 48.043", "Ni 1.846 5.352 51.273", "Ni 1.801 1.547 52.890", "Ni 3.231 6.826 52.890", "Ni 3.276 2.932 51.273", "Si 1.002 3.167 51.273", "Si 3.466 4.553 52.890", "Si 4.075 1.312 52.890", "Si 1.611 7.626 51.273", "Ni 5.673 1.519 44.820", "Ni 5.634 5.411 46.459", "Ni 7.066 2.987 46.416", "Ni 7.110 6.789 44.820", "Si 4.851 7.024 44.821", "Si 7.307 0.712 46.432", "Si 0.202 5.170 46.437", "Si 5.444 3.808 44.813", "Ni 5.688 1.505 48.037", "Ni 5.642 5.403 49.634", "Ni 7.069 2.986 49.648", "Ni 7.118 6.795 48.057", "Si 4.834 7.037 48.040", "Si 7.307 0.719 49.683", "Si 0.220 5.164 49.677", "Si 5.446 3.771 48.044", "Ni 5.695 1.502 51.273", "Ni 5.651 5.397 52.890", "Ni 7.080 2.977 52.890", "Ni 7.125 6.782 51.273", "Si 4.851 7.017 51.273", "Si 7.315 0.703 52.890", "Si 0.225 5.162 52.890", "Si 5.460 3.776 51.273", "H 6.497 1.830 36.792"]}, "notes_on_the_results": {"warnings": ["At the interface r²SCAN puts H 0.38 eV lower in place of Si, so the main values aren't those of its lowest site.", "HSE06 puts another of the sites 0.06 eV under r²SCAN's lowest, which the main values keep."]}, "run_times": ["r²SCAN relaxation in our DFT code, 41 runs (178 to 356 atoms): 183 to 1,219 s each on 16 vCPUs (AMD EPYC, Intel Xeon).", "search of the dopant's sites with the learned potential PET-MAD (178 atoms): 931 s on 16 vCPUs (AMD EPYC).", "r²SCAN single point in our DFT code, 23 runs (2 to 179 atoms): 3 to 692 s each on 16 vCPUs (AMD EPYC).", "run in our DFT code that needed a larger machine, 3 runs (179 atoms): 739 to 1,613 s each on 16 vCPUs (AMD EPYC, Intel Xeon).", "r²SCAN relaxation in our DFT code, 6 runs (179 to 357 atoms): 374 to 1,014 s each on 32 vCPUs (AMD EPYC).", "HSE06 single point in our DFT code, 6 runs (178 to 179 atoms): 411 to 808 s each on 60 vCPUs (AMD EPYC, Intel Xeon).", "HSE06 single point in our DFT code, 6 runs (178 to 179 atoms): 417 to 483 s each on 32 vCPUs (AMD EPYC).", "HSE06 single point in our DFT code (2 atoms): 7 s on 16 vCPUs (AMD EPYC).", "r²SCAN single point in our DFT code, 4 runs (356 to 357 atoms): 265 to 503 s each on 32 vCPUs (AMD EPYC).", "r²SCAN band edges of a bulk crystal in our DFT code, 2 runs (2 atoms): 5 s each on 16 vCPUs (AMD EPYC).", "HSE06 band edges of a bulk crystal in our DFT code (2 atoms): 7 s on 16 vCPUs (AMD EPYC)."]}